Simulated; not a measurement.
{"formula": "Ag3RuI2F6", "space_group": "C2/m", "property": "relaxed structure and formation energy", "method": {"name": "r²SCAN", "program": "dft", "known_error": "On oxides and halides in our tests, it missed measured formation enthalpies by 0.07 eV per atom and volumes by 1% on average. Its competing phases and elements may have used any of our builds. Put on one zero, their energies agreed within 0.13 meV per atom in nine of ten, but about one magnetic run in fifty ended in another state."}, "notes": ["The values with spin–orbit coupling rest on a further run, with no atom moved and the spins started along c. All the others leave it out.", "The hull is built from a list of measured and predicted phases of these elements, in the same method. Most of those were relaxed by a learned potential and then loosely by DFT, which in a few left the potential's cell as it was.", "In our tests the cohesive energies of 22 transition metals missed by 0.4 eV per atom on average, and a compound carries its elements' errors in proportion.", "A label such as Ag1 counts that element's sites, in the structure's order.", "The formation energy is relative to fcc Ag, hcp Ru, solid I₂ and F₂ molecules.", "Our list of phases has no other structure of this formula, so none was compared.", "Its gap is called direct or indirect in the zone of the magnetic cell, which is twice as large as the crystal's primitive cell and folds its bands.", "The magnetic orders were compared without spin–orbit coupling, which is strong on Ru, and can change which is lowest.", "r²SCAN can choose the wrong magnetic order, or give one to a crystal that really has none."], "caution": "Some of these results are doubtful; see the notes after them.", "structure": {"cell": {"a": 13.826, "b": 7.196, "c": 4.909, "beta": 91.54}, "sites": [["Ag", "2a", 0, 0, 0], ["Ag", "4f", 0.25, 0.25, 0.5], ["Ru", "2d", 0, 0.5, 0.5], ["I", "4i", 0.1915, 0, 0.1189], ["F", "4i", 0.3868, 0, 0.7034], ["F", "8j", 0.0564, 0.3133, 0.7198]], "relaxed_in": "r²SCAN", "before_relaxation": {"source": "a calculated one from the Alexandria database", "space_group": "C2/m", "cell": {"a": 14.017, "b": 7.277, "c": 5.159, "beta": 94.43}, "sites": [["Ag", "2a", 0, 0, 0], ["Ag", "4f", 0.25, 0.25, 0.5], ["Ru", "2d", 0, 0.5, 0.5], ["I", "4i", 0.1917, 0, 0.1309], ["F", "4i", 0.3889, 0, 0.6947], ["F", "8j", 0.0596, 0.312, 0.7149]]}}, "values": {"formation_energy_eV_per_atom": -1.342, "energy_above_hull_meV_per_atom": 0, "cohesive_energy_eV_per_atom": 3.23, "band_gap_eV": 0.33, "gap_is_direct": false, "least_direct_gap_eV": 0.39, "density_g_per_cm3": 5.39, "volume_Å3_per_atom": 20.34, "magnetic_order": "antiferromagnetic", "kind_of_order_is_decided_in_this_method": true, "net_moment_μB_per_formula_unit": 0.0, "formation_energy_with_spin_orbit_eV_per_atom": -1.337, "band_gap_with_spin_orbit_eV": 0.27, "dimensions_of_bonding": 3, "is_polar": false, "nearest_neighbours_Å": {"Ru–F": 1.88, "Ag–I": 2.7}, "neighbours": {"Ag1": "2 I at 2.70 Å and 4 F at 2.76 Å", "Ag2": "4 I (2 at 2.70 and 2 at 3.64 Å), 4 F (2 at 2.78 and 2 at 2.95 Å) and 2 Ag at 3.60 Å", "Ru": "6 F at 1.88 Å [RuF₆ octahedron]", "I": "5 Ag (3 at 2.70 and 2 at 3.64 Å)", "F1": "1 Ru at 1.88 Å and 2 Ag at 2.78 Å", "F2": "1 Ru at 1.88 Å and 1 Ag at 2.76 Å (Ru–F–Ag 139°)"}, "shortest_distances_of_other_pairs_Å": {"Ag–Ru": 3.9}, "lowest_mixture_of_other_formulas": [{"formula": "AgRuF6", "space_group": "R-3", "share_of_atoms": 0.667, "formation_energy_eV_per_atom": -1.849, "structure_is_from": "Alexandria"}, {"formula": "AgI", "space_group": "P6_3mc", "share_of_atoms": 0.333, "formation_energy_eV_per_atom": -0.311, "structure_is_from": "the Materials Project"}], "energy_above_that_mixture_meV_per_atom": -6}, "notes_on_the_results": {"notes": ["DFT reaches this structure both by itself and after a learned potential has taken the relaxation's first steps. No distortion of lower symmetry was looked for, except any that an order of spins or orbitals brings, so the crystal may be unstable against one.", "Through its 2 I and 4 F, Ag1 shares edges with 4 Ag, and corners with 4 Ag (Ag–I–Ag 115°) and 4 Ru. Through its 4 I and 4 F, Ag2 shares faces with 2 Ag, edges with 4 Ag and 2 Ru, and corners with 6 Ag. Through its 6 F, Ru shares edges with 4 Ag, and corners with 4 Ag.", "Spin–orbit coupling changes the gap by at most a third, and on average narrows the direct gaps by under a third of the least one, so the bands are taken not to be inverted by it. Its band edges weren't searched for again with spin–orbit coupling, so its gap with that may be too wide.", "Without a U, the gap in r²SCAN of a compound with moments on an open d shell can be several times too narrow."]}, "run_times": {"relaxation_and_ground_state": ["The learned potential PET-MAD, first guess at the structure, which DFT may not use (12 atoms): 11 s on 4 vCPUs (Intel Xeon).", "r²SCAN single point, 6 runs (12 atoms): from 18 s (48 k-points, spin-polarised) to 28 s (90 k-points, spin-polarised, light settings) on 4 vCPUs (Intel Xeon), summing to 2.3 min.", "r²SCAN single point, 8 runs (spin-polarised): from 7 s (12 atoms, 96 k-points, light settings) to 31 s (24 atoms, 40 k-points, light settings) on 16 vCPUs (Intel Xeon), summing to 2.1 min.", "r²SCAN relaxation, 6 runs (spin-polarised): from 8 s (12 atoms, 80 k-points, 2 steps) to 42 s (24 atoms, 96 k-points, 2 steps) on 16 vCPUs (Intel Xeon), summing to 2.3 min.", "r²SCAN single point with band energies, 3 runs (24 atoms, spin-polarised): from 16 s (30 k-points, bands at 11 k-points) to 49 s (96 k-points, bands at 79 k-points) on 16 vCPUs (Intel Xeon), summing to 1.8 min.", "r²SCAN+SOC single point with band energies (24 atoms, 30 k-points, bands at 11 k-points): 89 s on 16 vCPUs (Intel Xeon).", "Together these used 2.2 vCPU-hours."]}}